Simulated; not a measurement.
{"formula": "ErCo3P2", "space_group": "Pmmn", "property": "magnetic ground state among collinear orders", "method": {"name": "r²SCAN", "program": "our DFT code", "known_error": "On metals of V to Ni other than oxides and halides in our tests, it told rightly whether a magnet has a net moment or is an antiferromagnet in 82 of 96, made strong magnets' net moments 14% too large on average, and gave moments to 13 of 22 that have no magnetic order. Its competing phases and elements may have used any of our builds. Put on one zero, their energies agreed within 0.13 meV per atom in nine of ten, but about one magnetic run in fifty ended in another state."}, "notes": ["The moments are spins alone, and a site's is that within a sphere whose radius is about 0.4 of its atom's shortest bond.", "A label such as Co1 counts that element's sites, in the structure's order.", "The polarisation is averaged over about 0.1 eV.", "Moments that are too large can reverse the polarisation's sign, as they do in iron.", "Er is calculated as trivalent, with its 4f electrons held in the core, so their moment and levels are left out. Its PAW file is pslibrary's, regenerated with an added f projector that was set by agreement with VASP.", "r²SCAN puts the magnetic metals Cr, Fe and Co too low in energy beside many of their compounds, so one that has been made can seem unstable, most of all where that element is among its competing phases.", "In our tests r²SCAN made most magnetic metals' net moments too large, a few by over half. A weak moment can be several times too large, and even a large one may not be real."], "caution": "Some of these results are doubtful; see the notes after them.", "structure": {"origin_choice": 2, "cell": {"a": 3.662, "b": 10.384, "c": 12.048}, "sites": [["Er", "2a", 0.25, 0.25, 0.0217], ["Er", "4e", 0.25, 0.0678, 0.294], ["Co", "2a", 0.25, 0.25, 0.487], ["Co", "2b", 0.25, 0.75, 0.3442], ["Co", "2b", 0.25, 0.75, 0.7968], ["Co", "4e", 0.25, 0.1295, 0.7903], ["Co", "4e", 0.25, 0.5467, 0.0691], ["Co", "4e", 0.25, 0.5832, 0.5051], ["P", "2b", 0.25, 0.75, 0.1557], ["P", "2b", 0.25, 0.75, 0.6184], ["P", "4e", 0.25, 0.0959, 0.607], ["P", "4e", 0.25, 0.5613, 0.8843]], "relaxed_in": "r²SCAN", "starting_structure": "a calculated one from the Materials Project"}, "values": {"magnetic_order_without_4f_moments": "ferromagnetic", "kind_of_order_is_decided_in_this_method": true, "net_moment_without_4f_moments_μB_per_formula_unit": 1.1, "magnetisation_without_4f_moments_T": 0.17, "site_moments_without_4f_moments_μB": {"Co1": 0.29, "Co2": 1.49, "Co3": -0.18, "Co4": 0.8, "Co5": 0.14}, "spin_polarisation_at_fermi_level_percent_without_4f_moments": 13, "list_of_orders": [{"order": "parallel spins", "energy_meV_per_magnetic_atom": 0}, {"order": "spins opposed in none of the Co4–Co4 pairs at 2.50 Å, none of the Co2–Co4 pairs at 2.75 Å, none of the Co2–Co2 pairs at 3.66 Å, all of the Co4–Co4 pairs at 6.01 Å and none of the Co2–Co2 pairs at 6.66 Å", "energy_meV_per_magnetic_atom": 4.8}, {"order": "spins opposed in none of the Co4–Co4 pairs at 2.50 Å, none of the Co2–Co4 pairs at 2.75 Å, none of the Co2–Co2 pairs at 3.66 Å, all of the Co4–Co4 pairs at 6.01 Å and all of the Co2–Co2 pairs at 6.66 Å", "energy_meV_per_magnetic_atom": 8.2}, {"order": "spins opposed in all of the Co4–Co4 pairs at 2.50 Å, half of the Co2–Co4 pairs at 2.75 Å, all of the Co2–Co2 pairs at 3.66 Å, half of the Co4–Co4 pairs at 6.01 Å and half of the Co2–Co2 pairs at 6.66 Å (0.3 to 1.5 μB on Co)", "energy_meV_per_magnetic_atom": 57}]}, "ground_state": {"method": "r²SCAN", "program": "our DFT code", "energy_above_hull_meV_per_atom": 1}, "notes_on_the_results": {"notes": ["By their coarse meshes of k-points, the list's energies can be several meV off.", "This is the lowest state found from 25 collinear starts. The list's distances and energies, per magnetic atom, are from rougher runs with fewer k-points, on the structure relaxed from parallel spins. With the full k-points, and relaxed only where that promised a gain, the best other state lies 4.4 meV per magnetic atom higher. The list leaves out further states, from +8.4 up. The atoms that count as magnetic here are 1/3 of the Co."]}}